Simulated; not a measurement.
{"formula": "C14H8Mn2MoN12", "space_group": "P-1", "property": "effective masses", "method": {"name": "r²SCAN+rVV10 without spin–orbit coupling or phonons, as the bare bands' conductivity masses, averaged over each edge's carriers at 300 K", "program": "The DFT code and BoltzTraP2 26.3.1"}, "notes": ["A carrier's mass is the harmonic mean over directions.", "The distance to the next band is the least at one k-point, among the states within 0.1 eV of the edge.", "The moments are held in their order, which a real crystal may have lost at 300 K. Another order, even of nearly the same energy, can halve or double a heavy mass.", "Values are capped at 50 mₑ. A heavier mass is only rough, and the interpolation's noise can make it far too light.", "Coordinates of k are in the reciprocal axes of the conventional cell.", "The remaining notes are on the crystal's structure and ground state.", "Without a U, the gap in r²SCAN+rVV10 of a compound with moments on an open d shell can be several times too narrow.", "r²SCAN+rVV10 can choose the wrong magnetic order, or give one to a crystal that really has none."], "caution": "Some of these results are doubtful; see the notes after them.", "values": {"electron_mass_mₑ": 3.3, "electron_masses_by_direction_mₑ": {"along a": 1.6, "at 9° from the normal to the ac plane": 4.1, "normal to the ab plane": 48}, "electron_density_of_states_mass_mₑ": 3.4, "effective_density_of_conduction_states_at_300_K_per_cm3": 1.6e+20, "conduction_bottom_at": "zone-boundary point k = (−0.5, 0.5, 0.5)", "distance_to_the_next_conduction_band_of_its_spin_eV": 0.1, "hole_mass_mₑ": 11, "hole_masses_by_direction_mₑ": {"along c": 3.8, "at 6° from b": "over 50", "at 3° from the normal to the bc plane": "over 50"}, "hole_density_of_states_mass_mₑ": 8.9, "effective_density_of_valence_states_at_300_K_per_cm3": 6.7e+20, "valence_top_at": "zone-boundary point k = (−0.5, 0.5, 0.5)", "distance_to_the_next_valence_band_of_its_spin_eV": 0.19}, "structure": {"cell": {"a": 9.714, "b": 9.786, "c": 10.755, "alpha": 95.07, "beta": 104.51, "gamma": 102.31}, "sites": [["Mn", "2i", 0.1151, 0.2334, 0.4726], ["Mn", "2i", 0.3467, 0.7161, 0.1972], ["Mo", "2i", 0.426, 0.7348, 0.7127], ["C", "2i", 0.0124, 0.6205, 0.1955], ["C", "2i", 0.0314, 0.6821, 0.0109], ["C", "2i", 0.0591, 0.97, 0.2492], ["C", "2i", 0.0707, 0.9338, 0.3707], ["C", "2i", 0.127, 0.3986, 0.8819], ["C", "2i", 0.1604, 0.1203, 0.7321], ["C", "2i", 0.2095, 0.772, 0.6761], ["C", "2i", 0.2742, 0.5368, 0.633], ["C", "2i", 0.3569, 0.7321, 0.5064], ["C", "2i", 0.3766, 0.1667, 0.137], ["C", "2i", 0.3995, 0.2502, 0.3738], ["C", "2i", 0.3728, 0.7272, 0.8951], ["C", "2i", 0.4691, 0.9608, 0.7235], ["C", "2i", 0.4789, 0.4373, 0.2321], ["N", "2i", 0.068, 0.1228, 0.6188], ["N", "2i", 0.0873, 0.0645, 0.8131], ["N", "2i", 0.1123, 0.3591, 0.9979], ["N", "2i", 0.0886, 0.7808, 0.6478], ["N", "2i", 0.1107, 0.6707, 0.1275], ["N", "2i", 0.1877, 0.4324, 0.5824], ["N", "2i", 0.2663, 0.1096, 0.0619], ["N", "2i", 0.298, 0.2389, 0.4144], ["N", "2i", 0.3228, 0.7247, 0.394], ["N", "2i", 0.3531, 0.7264, -0.0027], ["N", "2i", 0.4258, 0.5308, 0.2061], ["N", "2i", 0.4964, 0.9162, 0.2616], ["H", "2i", 0.0486, 0.6027, 0.2946], ["H", "2i", 0.0743, 0.7174, 0.9329], ["H", "2i", 0.1406, 0.0146, 0.2026], ["H", "2i", 0.1383, 0.0601, 0.9086], ["H", "2i", 0.1679, 0.939, 0.4478], ["H", "2i", 0.196, 0.3595, 0.0758], ["H", "2i", 0.2326, 0.4368, 0.8661], ["H", "2i", 0.2783, 0.1551, 0.7569]], "relaxed_in": "r²SCAN+rVV10", "starting_structure": "a measured one from the Crystallography Open Database"}, "ground_state": {"method": "r²SCAN+rVV10", "program": "dft", "energy_above_hull_meV_per_atom": 297, "magnetic_order": "antiferromagnetic"}, "notes_on_the_results": {"notes": ["Holes, whose edge lies at the zone-boundary point k = (−0.5, 0.5, 0.5): 3.81 mₑ along c, 240 at 6° from b and 1300 at 3° from the normal to the bc plane, with a harmonic mean of 11.2. Their density-of-states mass, with all bands and valleys, is 8.94 mₑ. At the edge's own wavevector, the next band of its spin lies 0.34 eV lower. Among the states within 0.1 eV of the edge, that vertical distance falls to about 0.19 eV.", "HSE06 puts the valence top at zone-boundary point k = (0.5, 0, 0), so the holes' masses may differ from these.", "The remaining notes are on the crystal's structure and ground state.", "The crystal's relaxation moved far from the starting structure."], "on_the_method": {"known_error": "We have no test on magnets or on bands as narrow as its electrons' and holes', whose masses depend strongly on the functional, and whose real carriers often hop as small polarons."}}, "run_times": {"this_property": ["r²SCAN+rVV10 single point with band energies, 5 runs (74 atoms, 48 k-points, spin-polarised): from 1.9 min (bands at 20 k-points) to 12 min (bands at 320 k-points) on 16 vCPUs (AMD EPYC), summing to 37 min.", "BoltzTraP2, band interpolation and Boltzmann transport (74 atoms, 12 bands, 299 irreducible k-points): 6 s on 4 vCPUs (AMD EPYC).", "Together these used 9.9 vCPU-hours."]}}